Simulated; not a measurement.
{"formula": "C6H16Cl4CoN2", "space_group": "C2/c", "property": "refractive index and optical absorption", "method": {"name": "r²SCAN+rVV10 by independent particles, moved to HSE06's gap, without excitons, local fields, phonons or spin–orbit coupling", "program": "dft", "known_error": "We have no test on magnets, and in our tests on 54 other crystals with direct gaps over 1.2 eV, it missed the refractive index measured below the gap by 3% on average."}, "notes": ["The onsets share the error of HSE06's gap. In our tests on 44 magnetic insulators of 3d metals, HSE06 missed the measured gap, mostly an edge of absorption, by 0.7 eV on average, and was usually too wide.", "Coordinates of k are in the reciprocal axes of the conventional cell.", "The remaining notes are on the crystal's structure and ground state.", "Without a U, the gap in r²SCAN+rVV10 of a compound with moments on an open d shell can be several times too narrow.", "r²SCAN+rVV10 can choose the wrong magnetic order, or give one to a crystal that really has none."], "caution": "Some of these results are doubtful; see the notes after them.", "structure": {"cell": {"a": 7.554, "b": 11.671, "c": 13.8, "beta": 95.82}, "sites": [["N", "8f", 0.0761, 0.0127, 0.4105], ["H", "8f", 0.0278, 0.0106, 0.6412], ["H", "8f", 0.0486, 0.2905, 0.0706], ["H", "8f", 0.0768, 0.2259, 0.3442], ["H", "8f", 0.1517, 0.1886, 0.1535], ["H", "8f", 0.1443, 0.1416, 0.5118], ["H", "8f", 0.1488, 0.1595, 0.9282], ["H", "8f", 0.1847, 0.0335, 0.3741], ["H", "8f", 0.2464, 0.0654, 0.0206], ["Co", "4e", 0, 0.5289, 0.25], ["C", "8f", 0.0285, 0.2106, 0.1088], ["C", "8f", 0.0253, 0.1172, 0.4644], ["C", "8f", 0.1242, 0.0871, 0.9749], ["Cl", "8f", 0.0509, 0.3673, 0.6182], ["Cl", "8f", 0.2467, 0.418, 0.2769]], "relaxed_in": "r²SCAN+rVV10", "starting_structure": "a measured one from the Crystallography Open Database"}, "values": {"refractive_index_at_long_wavelengths": 1.59, "electronic_permittivity": 2.53, "refractive_index_at_589_nm": 1.61, "refractive_index_at_589_nm_by_polarisation": {"along b": 1.6, "at 8° from c": 1.6, "nearly perpendicular to the bc plane": 1.62}, "birefringence_at_long_wavelengths": 0.017, "birefringence_at_589_nm": 0.018, "abbe_number": 65, "onset_of_direct_absorption_at_1_per_μm_eV": 4.82, "onset_above_band_gap_eV": 0.02, "onset_of_direct_absorption_at_10_per_μm_eV": 6.78, "direct_absorption_at_589_nm_per_μm": 0, "efficiency_of_an_ideal_solar_cell_0.5_μm_thick_by_direct_absorption_percent": 0.0}, "ground_state": {"method": "r²SCAN+rVV10", "program": "dft", "energy_above_hull_meV_per_atom": 73, "magnetic_order": "ferromagnetic", "kind_of_order_is_decided_in_this_method": false}, "notes_on_the_results": {"notes": ["Every transition is moved up by 2.60 eV, which makes the least direct gap 4.82 eV, as in HSE06. That is also its band gap, to within 0.02 eV.", "The transition across r²SCAN+rVV10's least direct gap, at the zone-boundary point k = (0.5, 0.5, −0.5), is weak: its Kane energy 2|p|²/m is 0.03 eV, as a mean over polarisations. Several states lie at each end, and the Kane energy is summed over those at one end. No transition at that point up to 3.0 eV higher has a mean Kane energy of 1 eV.", "Some polarisation reaches 1 per μm at 4.82 eV, and at 4.93 eV all of them do, a spread of 0.11 eV. The first polarisation lies at 23° from a and the last along b, 90° apart.", "Up to 12 eV, the mean ε₂, smoothed by 0.1 eV, has peaks of 0.25 at 5.0 eV, 0.81 at 6.9 eV, 0.82 at 8.1 eV and 1.3 at 9.0 eV.", "The shift exceeds the gap that it corrects, so the strength of the absorption near the edge is uncertain. Where that absorption is strong, the index is uncertain too, even at long wavelengths. In a magnet one shift for all transitions is crude, and those within an ion's own shell, which colour many such crystals, are missing.", "The remaining notes are on the crystal's structure and ground state.", "The magnetic order is undecided, since the lowest states are too close to rank with confidence."]}, "run_times": {"this_property": ["HSE06 single point with band energies (58 atoms, 12 k-points, bands at 4 k-points, spin-polarised): 66 s on 16 vCPUs (AMD EPYC).", "r²SCAN+rVV10 single point with independent-particle optics (58 atoms, 108 k-points, 252 bands, k·p interpolation between the k-points, spin-polarised): 2.4 min on 16 vCPUs (Intel Xeon).", "r²SCAN+rVV10 single point with independent-particle optics (58 atoms, 108 k-points, 1 k-point for the optics, 86 empty bands, spin-polarised): 2.1 min on 16 vCPUs (Intel Xeon).", "Together these used 89 vCPU-minutes."]}}